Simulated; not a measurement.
{"formula": "Y6InSi2", "space_group": "Immm", "property": "plasma frequency and Fermi velocity", "method": {"name": "r²SCAN", "program": "The DFT code and BoltzTraP2 26.3.1", "known_error": "In our tests on 28 metals, its plasma frequencies missed the measured ones by 13% in the median and were mostly too high, most of all in the magnets Fe and FeSn, at 1.7 and 2.6 times the measured."}, "notes": ["BoltzTraP2 interpolated the bands from 1530 irreducible k-points. The sums over the Fermi surface are at 300 K, without spin–orbit coupling. The plasma frequency is Drude's, unscreened. All electrons are taken to have one mean free path λ, which isn't calculated. Correlations that make electrons heavier are left out.", "These are the figures of the magnetic order that is given, and can change much with that order."], "caution": "The crystal's structure or ground state is in some doubt; see the notes after the results.", "structure": {"cell": {"a": 9.545, "b": 9.712, "c": 10.349}, "sites": [["Y", "8l", 0, 0.2025, 0.2398], ["Y", "8m", 0.2982, 0, 0.3206], ["Y", "8n", 0.2767, 0.1827, 0], ["In", "2a", 0, 0, 0], ["In", "2c", 0.5, 0.5, 0], ["Si", "4g", 0, 0.3682, 0], ["Si", "4j", 0.5, 0, 0.1156]], "relaxed_in": "r²SCAN", "starting_structure": "a calculated one from the Alexandria database"}, "values": {"plasma_frequency_eV": 1.34, "rms_fermi_velocity_1e5_m_per_s": 1.76, "resistivity_times_mean_free_path_1e-16_ohm_m2": 51.5, "lowest_plasma_frequency_eV": 1.32, "highest_plasma_frequency_eV": 1.37, "resistivity_times_mean_free_path_along_best_axis_1e-16_ohm_m2": 49.4, "resistivity_times_mean_free_path_along_worst_axis_1e-16_ohm_m2": 55.6, "spin_polarisation_of_current_percent": 1}, "ground_state": {"method": "r²SCAN", "program": "dft", "energy_above_hull_meV_per_atom": 9, "magnetic_order": "ferromagnetic"}, "notes_on_the_results": {"notes": ["The plasma frequency is 1.37 eV along b, 1.34 along a and 1.32 along c, with a root mean square of 1.34.", "The resistivity times λ is 49.4 × 10⁻¹⁶ Ω m² along a, 50.0 along b and 55.6 along c, with a harmonic mean of 51.5.", "The mean plasma frequency is 0.95 eV for the majority spin and 0.94 eV for the minority spin, which add in squares. In these sums the two spins have 0.28 and 0.31 states per eV and atom, with root-mean-square velocities of 1.81 and 1.71 × 10⁵ m/s. With one relaxation time, the current's spin polarisation is 1%, in favour of the majority spin.", "The remaining notes are on the crystal's structure and ground state.", "DFT often gives a metal weak moments that the real one lacks, so this one's may not be real."]}, "run_times": {"this_property": ["r²SCAN single point with band energies, 11 runs (18 atoms, 192 k-points, spin-polarised): from 51 s (bands at 38 k-points) to 2.7 min (bands at 512 k-points) on 16 vCPUs (AMD EPYC), summing to 21 min.", "BoltzTraP2, band interpolation and Boltzmann transport, 5 runs (18 atoms, 19 bands): from 3 s (38 irreducible k-points) to 17 s (1,530 irreducible k-points) on 4 vCPUs (AMD EPYC), summing to 33 s.", "Together these used 5.7 vCPU-hours."]}}